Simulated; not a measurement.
{"formula": "YTiO3", "space_group": "Pnma", "property": "relaxed structure and ground state", "method": {"name": "revPBE+D3", "program": "dft", "in_general": "The crystal is relaxed with density functional theory in a plane-wave PAW code, using revPBE+D3, with spin. That is revPBE, a GGA functional, with the D3(BJ) correction for dispersion forces. DFT starts from a learned potential's guess (PET-MAD or PET-OMat) where that lies near the starting structure, and from the starting structure too where the guess goes far. A few collinear magnetic orders are tried wherever a moment survives, and the relaxation keeps the starting symmetry unless such an order lowers it. All this is at 0 K, for perfectly ordered crystals, without zero-point energy, spin–orbit coupling or a Hubbard U.", "caveats": ["The ground state's runs didn't search the filling of the open d or f shell, so a state of lower energy, perhaps with a gap, may have been missed."]}, "structure": {"cell": {"a": 5.681, "b": 7.605, "c": 5.281}, "sites": [["Y", "4c", 0.0735, 0.25, 0.4766], ["Ti", "4a", 0, 0, 0], ["O", "4c", 0.4549, 0.25, 0.6227], ["O", "8d", 0.1963, 0.5577, 0.6881]], "relaxed_in": "revPBE+D3", "starting_structure": "a measured one from the Crystallography Open Database", "before_relaxation": {"space_group": "Pnma", "cell": {"a": 5.689, "b": 7.609, "c": 5.335}, "sites": [["Y", "4c", 0.0734, 0.25, 0.4789], ["Ti", "4a", 0, 0, 0], ["O", "4c", 0.4575, 0.25, 0.6209], ["O", "8d", 0.1906, 0.5582, 0.6903]]}}, "values": {"volume_Å3_per_atom": 11.41, "density_g_per_cm3": 5.38, "formation_energy_eV_per_atom": -3.196, "band_gap_eV": 0.0, "magnetic_order": "ferromagnetic", "net_spin_moment_μB_per_formula_unit": 1.0, "largest_atomic_spin_moment_μB": 0.63}, "measured": ["Measured at 293 K: a = 5.689 Å, b = 7.609 Å and c = 5.335 Å (Hester et al., Acta Crystallographica B, 1997; COD 2101923). The relaxed volume is 1.2% smaller. In the measured cell, the relaxed fractional coordinates put every atom within 0.04 Å of its measured place."], "notes_on_the_results": {"notes": ["Relaxed YTiO₃: space group Pnma, 20 atoms in the primitive cell, 11.41 Å³ per atom, 5.38 g/cm³", "Neighbours: Y has 8 O at 2.22 to 2.69 Å [1 more O at 3.24 Å]. Ti has 6 O (2 at 2.02 and 4 at 2.04 Å) [TiO₆ octahedron, angles 87 to 93°]. O1 has 2 Ti at 2.02 Å and 2 Y at 2.22 and 2.30 Å. O2 has 2 Ti at 2.04 Å (144° apart) and 3 Y (1 at 2.29, 1 at 2.48 and 1 at 2.69 Å). The shortest Y–Ti distance is 3.08 Å, Y–Y 3.71 Å and Ti–Ti 3.80 Å.", "Formation energy: −3.196 eV per atom, from hcp Y (space group P6_3/mmc), ω-Ti (space group P6/mmm; revPBE+D3 puts this form 19 meV per atom lower than hcp Ti) and O₂ molecules.", "Magnetism: ferromagnetic, with a net moment of 1.00 μB per formula unit (μ₀M = 0.204 T). The pairs that O bridges at over 140° are Ti–O–Ti at 3.88 Å (144°). The moments within atomic spheres, whose radii are about 0.4 of each atom's shortest bond and so grow with it, are Ti 0.63 μB.", "This is the lowest state found from 18 collinear starts. On the structure relaxed from parallel spins, rougher runs with fewer k-points give the states these energies in meV per Ti, by the share of Ti–Ti pairs that are opposed: parallel, 0; half at 3.80 Å, none at 3.88 Å and none at 5.28 Å, +6.8; none at 3.80 Å, 1/4 at 3.88 Å and half at 5.28 Å, +15.6; all at 3.80 Å, none at 3.88 Å and none at 5.28 Å, +17.9; none at 3.80 Å, all at 3.88 Å and none at 5.28 Å (0.4 μB on Ti), +71. With each relaxed and with the full k-points, the best other state of short period lies 15.2 meV per Ti higher. An order that turns over less often, as with two layers up and two down, or unevenly, as with one spin in four, lies closer to parallel spins, at +6.0 meV per Ti with the full k-points, but isn't counted as the best other state. The list leaves out further states, from +29 up.", "Band gap (revPBE+D3): none, as the valence and conduction bands overlap, by at least 0.35 eV. The density of states at the Fermi level, averaged over about 0.1 eV, is 0.26 per eV per atom. Its spin polarisation is 100%, in favour of the majority spin. It is a half-metal: the minority spin has a gap of 3.98 eV, with the Fermi level 3.80 eV above the gap's lower edge."]}, "run_times": {"this_calculation": ["revPBE+D3 single point, 10 runs (20 atoms): from 4 s (90 k-points, light settings) to 24 s (90 k-points, spin-polarised, light settings) on 4 vCPUs (AMD EPYC), summing to 2.6 min.", "revPBE+D3 single point, 17 runs (spin-polarised): from 10 s (40 atoms, 48 k-points, light settings) to 88 s (20 atoms, 400 k-points) on 16 vCPUs, summing to 7.8 min.", "revPBE+D3 relaxation, 4 runs (spin-polarised): from 49 s (20 atoms, 180 k-points, 8 steps) to 3.2 min (40 atoms, 96 k-points, 7 steps) on 16 vCPUs, summing to 8.7 min.", "revPBE+D3 single point with band energies, 3 runs (20 atoms, 400 k-points, spin-polarised): from 23 s (bands at 21 k-points) to 49 s (bands at 180 k-points) on 16 vCPUs, summing to 96 s.", "s-dftd3, D3 dispersion energies at several volumes (20 atoms): 1 s on 4 vCPUs (AMD EPYC).", "Together these used 5.0 vCPU-hours."]}}